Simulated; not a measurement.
{"material": "amorphous SiO₂/largely crystalline HfO₂ with an oxide layer of 75% Nb and 25% Lu", "family": "dipole layers between amorphous silica and largely crystalline hafnia", "design": {"dopant": "Lu", "codopant": "Nb", "share": 75}, "added_cations_1e14_per_cm2": {"Lu": 1.81, "Nb": 5.44}, "method": "Learned potentials made this structure. NEP89 quenched the two films, and PET-MAD relaxed them, and then, with every mass set to 25 u, melted the middle of the stack at 5000 K, held it at 3200 K for 4.5 ps, cooled it to 1400 K in 9 ps and then to 100 K, and relaxed it. r²SCAN at 500 eV (PAW, Γ point, dipole correction) then relaxed it for up to 12 steps, towards 0.12 eV/Å. Atoms tagged 0 stayed where the potentials put them, and those tagged 2 moved as one body. The undoped stacks' and crystalline oxides' values were calculated beforehand in the DFT code, with the same PAW files. A threshold shift is the vacuum step of a blank, which is the same stack with a layer of HfO₂, less this stack's.", "check_against_measurements": "This method missed its check: for six elements, differences between mean shifts were 0.32 V off, where 0.25 was allowed and predicting no change gives 0.44. That supports a large change's direction, and not its size. The other quantities are unchecked. No measured shift was compared for Lu. No measured shift was compared for Nb.", "limits": "There is no silicon channel, gate metal or fixed charge, and the layer was put at the interface by hand. The potentials have no explicit long-range electrostatics. PET-MAD's energies favour large dipoles more than r²SCAN's do, so it probably exaggerates differences between layers. The slab's free faces can set its gap. The melt's height is fixed by an assumed volume for each oxide, which the added thickness mostly repeats.", "note": "This is one small glass. Its step scatters from glass to glass by 0.6 to 1.2 V, depending on the layer, so only the mean of many is a prediction. A state's shares are as the DFT code divides it among the atoms, and another division would give other shares.", "zero_of_the_shifts": "The blank only adds HfO₂ to HfO₂, which should shift nothing, yet its vacuum step lies 0.26 ± 0.05 V from that of the stack with no layer, for an unknown cause. So the zero of these shifts is unsure by about that much, and those from the blank were mostly more negative than the measured ones. This layer's mean shift is negative from the blank and positive from the stack with no layer, so the calculation doesn't show which way it moves a threshold.", "threshold_shift_of_all_cells_V": {"mean": -0.07, "standard_error": 0.066, "cells": 128, "mean_from_the_stack_with_no_layer": 0.194}, "r2SCAN": {"vacuum_step_hafnia_less_silica_eV": -0.946, "slab_gap_eV": 3.371, "highest_filled_state_shares": {"O": 0.93, "Si": 0.0, "Hf": 0.05, "Nb": 0.01, "Lu": 0.0}, "lowest_empty_state_shares": {"O": 0.33, "Si": 0.0, "Hf": 0.05, "Nb": 0.61, "Lu": 0.0}, "threshold_shift_V": 0.492, "largest_force_left_eV_per_angstrom": 0.107, "dopants": {"Lu": {"effective_coordination_number": 5.12, "oxygen_bond_angstrom": 2.168, "share_of_its_oxygens_on_Si": 0.22, "share_of_its_oxygens_on_Hf": 0.67}, "Nb": {"effective_coordination_number": 5.1, "oxygen_bond_angstrom": 1.945, "share_of_its_oxygens_on_Si": 0.22, "share_of_its_oxygens_on_Hf": 0.59}}, "Si_O_Si_bridges": 44, "oxygens_on_one_Si": 8, "O_O_bonds": 0}, "structure_from_the_learned_potentials": {"cell_angstrom": [10.5, 10.5, 30.0], "elements": "O O Si Si Si O O O Si O O Si O O Si O Si O Si Si O O O O O Si O Si O O O O Si O Si Si O O Si O O O O Si O O O O O O Si O O Si O O O O O O Si O Si O Si Si O O O Si Si O O O O O O O Hf O O Hf O Hf O Hf Hf O Hf O Hf Hf O O Hf O O O Hf O O O O O O Hf O O Hf O O Hf O O Hf O Hf O Hf O Hf Hf Hf O Hf O Hf O O O Hf O O O O O O O O O Hf O O Hf O O Nb Nb O O Nb O Nb O O O O O Nb Lu Nb O Lu O O O O O O O", "tags": "11100011100110011011101000011110000000100010011110101111001111101011100022111121112122111221121122212221122111211111211112212211121212112211111211111111111111111111111111", "positions_angstrom": [[3.512, 0.216, 10.361], [9.651, 0.738, 10.507], [0.31, 5.556, 10.812], [5.177, 0.056, 6.962], [10.236, 8.836, 7.348], [8.065, 0.122, 8.661], [1.288, 4.714, 11.879], [0.307, 10.249, 12.538], [6.75, 1.164, 12.443], [1.141, 4.42, 7.742], [4.697, 5.555, 5.782], [0.693, 3.278, 11.271], [8.304, 0.803, 12.696], [2.021, 5.082, 5.377], [1.091, 3.98, 6.175], [1.698, 8.223, 16.606], [6.11, 9.847, 14.761], [6.965, 6.523, 6.925], [9.042, 9.96, 9.75], [4.807, 4.844, 9.571], [1.156, 6.268, 9.618], [5.476, 10.496, 8.525], [8.085, 6.785, 9.31], [4.266, 1.364, 6.563], [8.49, 2.088, 6.932], [3.159, 6.142, 5.907], [2.283, 10.496, 5.592], [5.005, 0.777, 9.859], [10.15, 4.117, 10.304], [1.729, 2.335, 10.453], [4.85, 6.265, 10.495], [9.384, 10.019, 6.552], [2.674, 8.983, 6.105], [4.204, 9.258, 6.683], [2.622, 1.268, 6.575], [8.585, 3.684, 6.589], [8.774, 4.814, 7.769], [2.877, 6.382, 7.494], [2.773, 1.487, 9.582], [6.706, 0.15, 6.356], [2.934, 7.616, 5.223], [1.292, 8.655, 6.937], [2.252, 3.274, 19.039], [8.154, 0.487, 7.083], [1.854, 2.555, 5.997], [8.374, 8.88, 10.795], [3.211, 4.618, 9.359], [10.198, 1.358, 17.464], [5.857, 4.172, 10.67], [9.471, 7.399, 7.155], [5.988, 3.753, 13.899], [7.084, 4.106, 5.998], [7.182, 6.567, 11.711], [9.8, 0.912, 12.1], [6.193, 0.875, 10.941], [3.005, 6.588, 14.905], [10.009, 3.853, 5.742], [5.543, 4.683, 8.145], [5.139, 8.562, 14.602], [9.771, 6.649, 11.364], [8.352, 7.244, 10.824], [4.707, 3.174, 14.695], [0.753, 9.507, 13.892], [2.164, 1.002, 8.135], [5.901, 5.579, 11.57], [2.068, 5.464, 8.558], [10.452, 2.37, 12.376], [4.274, 2.208, 9.402], [6.575, 2.708, 12.836], [8.352, 6.4, 7.788], [6.032, 5.204, 6.672], [10.206, 9.215, 8.929], [9.375, 3.292, 23.132], [1.87, 10.153, 22.513], [2.837, 8.132, 21.002], [9.775, 3.794, 16.133], [4.069, 7.994, 17.257], [2.375, 5.038, 20.831], [3.312, 8.553, 22.962], [7.63, 9.344, 14.925], [7.609, 4.701, 21.26], [1.01, 10.23, 16.964], [9.954, 8.636, 24.777], [5.888, 3.728, 21.779], [1.9, 1.558, 24.438], [3.081, 1.516, 22.775], [8.802, 1.658, 18.949], [5.021, 5.678, 21.951], [3.468, 5.115, 18.95], [4.129, 3.335, 22.928], [8.687, 1.374, 22.927], [0.462, 10.377, 20.797], [1.876, 5.097, 17.269], [6.811, 4.709, 23.672], [6.012, 10.406, 21.687], [5.011, 3.935, 19.852], [9.766, 6.986, 22.891], [7.213, 7.7, 24.703], [5.937, 6.573, 23.752], [7.652, 4.664, 17.641], [9.88, 10.128, 22.637], [1.505, 3.508, 22.638], [1.981, 8.604, 24.592], [6.828, 1.961, 22.215], [8.219, 6.429, 14.402], [0.626, 6.879, 24.352], [1.724, 6.768, 22.653], [9.781, 1.717, 21.02], [8.629, 4.94, 19.542], [1.843, 1.587, 20.927], [1.893, 4.984, 24.661], [3.186, 1.29, 19.288], [4.697, 1.984, 17.88], [7.28, 1.694, 17.503], [6.096, 3.407, 18.151], [7.548, 3.161, 19.564], [8.72, 5.196, 22.893], [6.807, 0.677, 19.764], [0.911, 3.428, 20.638], [2.191, 6.939, 18.934], [1.099, 6.841, 20.695], [3.024, 5.129, 22.953], [0.512, 3.341, 24.332], [8.15, 6.909, 16.83], [8.383, 8.496, 23.298], [9.896, 1.376, 24.62], [6.165, 7.321, 20.796], [10.185, 5.12, 21.063], [4.385, 1.205, 20.954], [7.38, 10.29, 23.296], [8.827, 8.363, 18.979], [9.916, 5.167, 24.673], [10.105, 3.47, 18.98], [5.397, 8.344, 22.515], [7.442, 6.849, 22.377], [7.562, 8.955, 21.056], [3.942, 6.72, 24.013], [4.308, 10.477, 23.2], [2.148, 3.047, 15.587], [10.146, 6.46, 18.803], [0.899, 3.046, 17.157], [5.221, 9.014, 20.121], [1.906, 10.017, 19.24], [0.688, 10.226, 24.226], [0.467, 0.038, 15.112], [7.099, 4.101, 15.03], [3.7, 8.418, 19.041], [8.786, 7.908, 15.317], [10.301, 6.218, 15.834], [5.527, 5.115, 13.097], [0.802, 6.747, 17.254], [2.909, 10.144, 15.932], [8.46, 5.088, 15.933], [4.238, 10.24, 18.388], [9.444, 10.3, 19.398], [9.946, 8.671, 17.241], [2.147, 1.391, 17.452], [7.245, 9.21, 17.954], [3.387, 8.342, 15.28], [3.751, 1.531, 15.936], [6.15, 0.16, 18.071], [7.676, 6.747, 19.557], [3.404, 4.7, 15.54], [10.229, 8.281, 14.151], [5.876, 0.251, 13.442], [2.254, 8.929, 13.794], [5.636, 0.234, 16.023], [4.599, 4.648, 17.328], [10.419, 8.396, 20.52], [4.683, 6.683, 19.438]]}, "structure_after_r2SCAN": {"cell_angstrom": [10.5, 10.5, 30.0], "elements": "O O Si Si Si O O O Si O O Si O O Si O Si O Si Si O O O O O Si O Si O O O O Si O Si Si O O Si O O O O Si O O O O O O Si O O Si O O O O O O Si O Si O Si Si O O O Si Si O O O O O O O Hf O O Hf O Hf O Hf Hf O Hf O Hf Hf O O Hf O O O Hf O O O O O O Hf O O Hf O O Hf O O Hf O Hf O Hf O Hf Hf Hf O Hf O Hf O O O Hf O O O O O O O O O Hf O O Hf O O Nb Nb O O Nb O Nb O O O O O Nb Lu Nb O Lu O O O O O O O", "tags": "11100011100110011011101000011110000000100010011110101111001111101011100022111121112122111221121122212221122111211111211112212211121212112211111211111111111111111111111111", "positions_angstrom": [[3.452, 0.16, 10.331], [9.599, 0.689, 10.584], [0.286, 5.537, 10.789], [5.177, 0.056, 6.962], [10.236, 8.836, 7.348], [8.065, 0.122, 8.661], [1.238, 4.684, 11.862], [0.054, 10.314, 12.782], [6.53, 1.173, 12.554], [1.141, 4.42, 7.742], [4.697, 5.555, 5.782], [0.626, 3.256, 11.256], [8.115, 0.926, 12.729], [2.021, 5.082, 5.377], [1.091, 3.98, 6.175], [1.338, 8.306, 16.869], [5.812, 9.912, 14.956], [6.965, 6.523, 6.925], [9.025, 9.939, 9.759], [4.806, 4.857, 9.574], [1.142, 6.261, 9.612], [5.476, 10.496, 8.525], [8.062, 6.767, 9.31], [4.266, 1.364, 6.563], [8.49, 2.088, 6.932], [3.159, 6.142, 5.907], [2.283, 10.496, 5.592], [4.945, 0.739, 9.868], [10.124, 4.106, 10.257], [1.678, 2.286, 10.486], [4.846, 6.284, 10.479], [9.384, 10.019, 6.552], [2.674, 8.983, 6.105], [4.204, 9.258, 6.683], [2.622, 1.268, 6.575], [8.585, 3.684, 6.589], [8.774, 4.814, 7.769], [2.877, 6.382, 7.494], [2.733, 1.462, 9.599], [6.706, 0.15, 6.356], [2.934, 7.616, 5.223], [1.292, 8.655, 6.937], [1.909, 3.328, 19.314], [8.154, 0.487, 7.083], [1.854, 2.555, 5.997], [8.344, 8.852, 10.786], [3.209, 4.621, 9.361], [9.863, 1.435, 17.747], [5.835, 4.183, 10.69], [9.471, 7.399, 7.155], [5.697, 3.814, 14.017], [7.084, 4.106, 5.998], [7.157, 6.544, 11.729], [9.626, 0.959, 12.17], [6.053, 0.847, 11.03], [2.612, 6.684, 15.188], [10.009, 3.853, 5.742], [5.543, 4.683, 8.145], [4.804, 8.643, 14.866], [9.739, 6.616, 11.354], [8.32, 7.218, 10.827], [4.379, 3.335, 14.845], [0.422, 9.578, 14.159], [2.164, 1.002, 8.135], [5.851, 5.586, 11.592], [2.068, 5.464, 8.558], [10.331, 2.408, 12.371], [4.231, 2.182, 9.43], [6.23, 2.683, 13.006], [8.352, 6.4, 7.788], [6.032, 5.204, 6.672], [10.206, 9.215, 8.929], [9.02, 3.343, 23.402], [1.514, 10.204, 22.784], [2.468, 8.182, 21.282], [9.442, 3.858, 16.402], [3.714, 8.063, 17.54], [2.009, 5.103, 21.091], [2.956, 8.604, 23.232], [7.318, 9.395, 15.203], [7.248, 4.761, 21.521], [0.658, 10.304, 17.232], [9.598, 8.687, 25.047], [5.539, 3.776, 22.044], [1.545, 1.609, 24.708], [2.726, 1.567, 23.046], [8.46, 1.731, 19.204], [4.668, 5.729, 22.221], [3.102, 5.18, 19.217], [3.774, 3.386, 23.198], [8.331, 1.424, 23.198], [0.11, 10.438, 21.08], [1.511, 5.172, 17.555], [6.455, 4.76, 23.943], [5.651, 10.459, 21.953], [4.653, 3.996, 20.116], [9.411, 7.037, 23.161], [6.857, 7.75, 24.973], [5.582, 6.624, 24.022], [7.307, 4.688, 17.872], [9.525, 10.178, 22.907], [1.149, 3.559, 22.909], [1.626, 8.655, 24.862], [6.478, 2.007, 22.474], [7.92, 6.491, 14.62], [0.271, 6.93, 24.622], [1.368, 6.819, 22.923], [9.441, 1.781, 21.295], [8.265, 5.008, 19.802], [1.493, 1.639, 21.182], [1.537, 5.034, 24.931], [2.855, 1.362, 19.542], [4.356, 2.052, 18.106], [6.946, 1.766, 17.753], [5.742, 3.47, 18.421], [7.187, 3.215, 19.829], [8.364, 5.247, 23.163], [6.421, 0.731, 19.991], [0.553, 3.48, 20.91], [1.809, 7.012, 19.202], [0.735, 6.89, 20.975], [2.668, 5.18, 23.223], [0.156, 3.392, 24.603], [7.793, 6.917, 17.048], [8.027, 8.547, 23.568], [9.54, 1.427, 24.89], [5.779, 7.354, 21.068], [9.818, 5.169, 21.351], [4.035, 1.275, 21.231], [7.024, 10.34, 23.566], [8.454, 8.441, 19.314], [9.561, 5.218, 24.943], [9.752, 3.545, 19.25], [5.041, 8.395, 22.785], [7.083, 6.912, 22.643], [7.207, 9.009, 21.29], [3.586, 6.77, 24.284], [3.952, 10.528, 23.47], [1.823, 3.134, 15.858], [9.767, 6.525, 19.098], [0.567, 3.126, 17.423], [4.841, 9.063, 20.413], [1.602, 10.057, 19.51], [0.332, 10.277, 24.496], [0.119, 0.098, 15.387], [6.806, 4.149, 15.165], [3.336, 8.5, 19.313], [8.467, 7.948, 15.578], [9.962, 6.273, 16.112], [5.397, 5.155, 13.107], [0.429, 6.845, 17.546], [2.585, 10.219, 16.219], [8.119, 5.134, 16.156], [3.923, 10.319, 18.654], [9.106, 10.377, 19.67], [9.601, 8.704, 17.563], [1.809, 1.459, 17.712], [6.902, 9.263, 18.202], [3.05, 8.428, 15.56], [3.419, 1.62, 16.167], [5.819, 0.228, 18.28], [7.289, 6.804, 19.81], [3.069, 4.803, 15.807], [9.92, 8.338, 14.414], [5.709, 0.201, 13.551], [1.938, 9.031, 14.086], [5.326, 0.355, 16.183], [4.251, 4.718, 17.598], [10.074, 8.464, 20.815], [4.292, 6.748, 19.726]]}, "run_times": ["melt and quench of 2 cells with the learned potential PET-MAD, 64 runs (170 atoms): 2,197 to 5,024 s each on 4 vCPUs (AMD EPYC, Intel Xeon).", "r²SCAN relaxation, 128 runs (170 atoms): 110 to 1,292 s each on 16 vCPUs (AMD EPYC, Intel Xeon).", "HSE06 single point, 4 runs (170 atoms): 473 to 808 s each on 16 vCPUs (AMD EPYC, Intel Xeon)."]}